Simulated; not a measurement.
{"formula": "Cu2InGaTe4", "space_group": "I-42m", "property": "Pockels effect", "method": {"name": "r²SCAN perturbation theory for χ⁽²⁾, the Raman tensors and the Born charges, and r²SCAN+rVV10 finite displacements for the vibrations at Γ, in a clamped cell at 0 K and at low optical frequency", "program": "The DFT code, with our own scripts for combining those by Veithen, Gonze and Ghosez's formula", "known_error": "The error of these figures isn't known, since our tests against measurement counted no such run."}, "notes": ["Copper's filled 3d levels lie too high in r²SCAN, which often makes the gap far too narrow, so the electrons' response may be several times too large.", "If spin–orbit coupling, which this response leaves out, makes the real gap narrower than r²SCAN's is without it, the electrons' response is probably larger, and if it closes or inverts the gap these values don't hold.", "The remaining notes are on the crystal's structure and ground state.", "The ground state's two gaps alone don't show whether spin–orbit coupling has inverted the bands.", "r²SCAN+rVV10 puts Cu's and Ag's filled d levels too high, so such a compound's gap is typically 0.6 to 1.1 eV too narrow, and can close.", "With spin–orbit coupling a gap in r²SCAN+rVV10 is usually too narrow, unless the bands are inverted, so it needn't be nearer the real one than the gap without."], "caution": "Some of these results are doubtful; see the notes after them.", "structure": {"cell": {"a": 6.108, "c": 12.145}, "sites": [["Cu", "4d", 0, 0.5, 0.25], ["In", "2a", 0, 0, 0], ["Ga", "2b", 0, 0, 0.5], ["Te", "8i", 0.2376, 0.2376, 0.3631]], "relaxed_in": "r²SCAN+rVV10", "starting_structure": "a calculated one from the Alexandria database"}, "values": {"largest_r_pm_per_V": null, "largest_n3r_pm_per_V": null, "largest_n3r_over_the_permittivity_along_the_field_pm_per_V": null}, "ground_state": {"method": "r²SCAN+rVV10", "program": "dft", "energy_above_hull_meV_per_atom": 4, "magnetic_order": "none"}, "notes_on_the_results": {"notes": ["This run failed a check, so its figures are only in these notes, as calculated, and aren't given as values. In r²SCAN+rVV10 the gap is only 0.29 eV, under our limit of 0.3 eV, below which a response of third order may be far off. In r²SCAN+rVV10 the least direct gap is only 0.33 eV, under our limit of 0.7 eV, below which a response of third order depends strongly on the gap, and may not be converged.", "The electrons' response keeps r²SCAN's own gap, which is about 0.3 eV on its k-mesh, though a mesh can miss the band edges. The cell is clamped, as above its acoustic resonances, so the part that a piezoelectric strain adds is left out.", "r in pm/V, with its electrons' and its ions' parts in brackets, and x, y and z along a, b and c: r₆₃ = +11.0 (+11.6, −0.60), r₄₁ = +10.5 (+11.0, −0.48), and symmetry gives the rest.", "The largest coefficient for any polarisation of the light and direction of the field is 12.3 pm/V, for light polarised at θ = 56° from z and φ = 45° from x, and a field at θ = 52° from z and φ = 45° from x. The clamped permittivity along that field is 14.1.", "Of that coefficient, taken as positive, the electrons give +12.9 pm/V and the ions −0.61. The ions' largest parts come from the vibrations at 192 cm⁻¹ (−0.55 pm/V, with its kinetic energy 62% on Ga and 35% on Te), 169 cm⁻¹ (−0.50 pm/V, with 49% on Te, 34% on In and 15% on Cu) and 49 cm⁻¹ (+0.41 pm/V, with 51% on Te, 22% on Cu and 22% on In).", "The electrons' refractive index n at low frequency is 3.442 for light polarised across c and 3.545 along it. A field E changes the refractive index n by −n³rE/2.", "The product n³r reaches 517 pm/V, for about the same light and field as r.", "The ratio of n³r to the clamped permittivity along the field reaches 36.5 pm/V, for about the same light and field as r."]}, "run_times": {"this_property": ["r²SCAN DFPT Raman tensors and χ⁽²⁾ with their ground state (8 atoms, 4×4×4 k-mesh, 11×11×11 k-mesh for the density and further k-points of its own for the field's response): 15 min on 16 vCPUs (AMD EPYC).", "r²SCAN+rVV10 finite-difference Γ-point phonons with their ground state (8 atoms, 200 k-points): 73 s on 16 vCPUs (AMD EPYC).", "r²SCAN DFPT permittivity and Born charges with their ground state (8 atoms, 200 k-points, further k-points of its own for the field's response): 75 s on 16 vCPUs (AMD EPYC).", "Together these used 4.7 vCPU-hours."]}}